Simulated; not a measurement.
{"formula": "TaNi2Se3", "space_group": "P2_1/m", "property": "orbital make-up of the electronic states", "method": {"name": "r²SCAN+rVV10, with Löwdin's projections of the states", "program": "our DFT code", "known_error": "In our tests on 61 crystals, our DFT code and VASP agreed within 0.05 eV on a centre and 1 point on a share nine times in ten, but another choice of orbitals often changes a share by 10 to 60% of itself, and typically moves a centre by 0.1 eV, or by 0.3 for an early metal's d and 0.7 for a metal's p."}, "notes": ["Our DFT code projects the states on free atoms' orbitals, made orthogonal by Löwdin's method, and our own script averages over energy, so counts and shares are approximate.", "A shell's centre is the mean energy of the middle 80% of its filled states, over all its element's atoms, and its marks are the means around their 10% and 90% points. Its count includes its share of the bonds, so a formally empty shell has one too.", "Energies are from the Fermi level, and states are counted down to −12 eV, or −17 for Ta 5d and Se 4p. A shell may have gaps between its marks, so its centre is a mean and needn't be a level. Weight in a distant band can pull a mark far out, and the centre too.", "Densities of states are of both spins, and are converged to about 5%, except beside narrow peaks and in dips. Those at the Fermi level are averaged over about 0.1 eV, so beside a steep edge they take in its tail.", "The rest of the states lies in shells that aren't named, such as most elements' outer s, or in no orbital, as between the atoms. Most metals' empty p shells aren't projected on, so their neighbours' counts and shares take in part of that weight.", "These states are calculated without spin–orbit coupling, which would split Se 4p and Ta 5d."], "caution": "The crystal's structure or ground state is in some doubt; see the notes after the results.", "structure": {"cell": {"a": 6.997, "b": 3.528, "c": 9.658, "beta": 104.94}, "sites": [["Ni", "2e", 0.0571, 0.25, 0.4312], ["Ni", "2e", 0.5938, 0.25, 0.0893], ["Ta", "2e", 0.2194, 0.25, 0.7031], ["Se", "2e", 0.5767, 0.25, 0.8369], ["Se", "2e", 0.7154, 0.25, 0.4915], ["Se", "2e", 0.9486, 0.25, 0.1726]], "relaxed_in": "r²SCAN+rVV10", "starting_structure": "a calculated one, made by putting other elements into a structure from the Materials Project or the Crystallography Open Database and relaxing it with the learned potential PET-OMat"}, "values": {"filled_shells": {"Ni 3d": {"electrons_per_atom": 8.8, "centre_eV": -1.92, "lower_mark_eV": -4.1, "upper_mark_eV": -0.6}, "Ta 5d": {"electrons_per_atom": 4.0, "centre_eV": -3.39, "lower_mark_eV": null, "upper_mark_eV": -0.8}, "Se 4p": {"electrons_per_atom": 4.4, "centre_eV": -3.94, "lower_mark_eV": -6.0, "upper_mark_eV": -1.1}}, "states_at_the_fermi_level_per_eV_per_atom": 0.47, "mean_states_per_eV_per_atom_in_ranges_from_the_fermi_level": {"−1.5 to 0 eV": 1.1, "−0.3 to 0 eV": 0.71, "0 to 0.3 eV": 0.35, "0 to 1.5 eV": 0.24}, "shares_at_the_fermi_level_percent": {"Ni 3d": 55, "Se 4p": 29, "Ta 5d": 12, "the rest": 4}, "states_at_the_fermi_level_per_eV_per_atom_of_its_element": {"Ni 3d": 0.77, "Ta 5d": 0.35, "Se 4p": 0.28}}, "ground_state": {"method": "r²SCAN+rVV10", "program": "our DFT code", "energy_above_hull_meV_per_atom": 14, "magnetic_order": "antiferromagnetic", "kind_of_order_is_decided_in_this_method": false}, "notes_on_the_results": {"notes": ["Part of Ta 5d lies far down, among the s bands, which pull its lower mark down to −8.5 eV, so that isn't given as a value.", "Within 1.5 eV of the Fermi level the density of states, per eV and atom and averaged over about 0.1 eV, is highest (1.52) at −1.15 eV. It stays above half of that from −2.38 to −0.18 eV, which reaches beyond those 1.5 eV. Within 1.5 eV of the Fermi level it is lowest (0.12) at +0.70 eV.", "The remaining notes are on the crystal's structure and ground state.", "The magnetic order is undecided, since the lowest states are too close to rank with confidence. DFT often gives a metal weak moments that the real one lacks, so this one's may not be real."]}, "run_times": {"this_property": ["Our DFT code, r²SCAN+rVV10 single point with density of states (24 atoms, 144 k-points, 770-point k-mesh for the density of states, spin-polarised): 6.0 min on 16 vCPUs (AMD EPYC)."]}}